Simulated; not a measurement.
{"formula": "LiAgBr2", "space_group": "P-4m2", "property": "relaxed structure and formation energy", "method": {"name": "r²SCAN+rVV10", "program": "dft"}, "notes": ["A learned potential took the relaxation's first steps, and DFT finished it. No distortion of lower symmetry was looked for, except any that an order of spins or orbitals brings, so the crystal may be unstable against one.", "The hull is built from a list of measured and predicted phases of these elements, in the same method. Most of those were relaxed by a learned potential and then loosely by DFT, which in a few left the potential's cell as it was.", "In our tests the cohesive energies of 22 transition metals missed by 0.4 eV per atom on average, and a compound carries its elements' errors in proportion.", "The formation energy is relative to bcc Li, fcc Ag and solid Br₂.", "r²SCAN+rVV10 puts Cu's and Ag's filled d levels too high, so such a compound's gap is typically 1 to 2 eV too narrow, and can close."], "structure": {"cell": {"a": 4.237, "c": 5.995}, "sites": [["Li", "1a", 0, 0, 0], ["Ag", "1c", 0.5, 0.5, 0.5], ["Br", "2g", 0, 0.5, 0.2254]], "relaxed_in": "r²SCAN+rVV10", "before_relaxation": {"source": "a calculated one from the Open Quantum Materials Database", "space_group": "P-4m2", "cell": {"a": 4.291, "c": 6.056}, "sites": [["Li", "1a", 0, 0, 0], ["Ag", "1c", 0.5, 0.5, 0.5], ["Br", "2g", 0, 0.5, 0.2261]]}}, "values": {"formation_energy_eV_per_atom": -1.038, "energy_above_hull_meV_per_atom": 48, "cohesive_energy_eV_per_atom": 2.98, "band_gap_eV": 2.76, "gap_is_direct": true, "least_direct_gap_eV": 2.76, "density_g_per_cm3": 4.24, "volume_Å3_per_atom": 26.9, "magnetic_order": "none", "dimensions_of_bonding": 3, "is_polar": false, "nearest_neighbours_Å": {"Li–Br": 2.51, "Ag–Br": 2.68}, "neighbours": {"Li": "4 Br at 2.51 Å [LiBr₄ tetrahedron, angles 107 to 115°]", "Ag": "4 Br at 2.68 Å [AgBr₄ tetrahedron, angles 104 to 112°]", "Br": "2 Li at 2.51 Å and 2 Ag at 2.68 Å"}, "lowest_mixture_of_other_formulas": [{"formula": "AgBr", "space_group": "Fm-3m", "share_of_atoms": 0.5, "formation_energy_eV_per_atom": -0.436, "structure_is_from": "the Materials Project"}, {"formula": "LiBr", "space_group": "Fm-3m", "share_of_atoms": 0.5, "formation_energy_eV_per_atom": -1.736, "structure_is_from": "the Materials Project"}], "energy_above_that_mixture_meV_per_atom": 48}, "notes_on_the_results": {"notes": ["Through its 4 Br, Li shares corners with 4 Li (Li–Br–Li 115°) and 8 Ag. Through its 4 Br, Ag shares corners with 8 Li and 4 Ag (Ag–Br–Ag 104°).", "Another structure of this formula, one from Alexandria in space group I-42d, lies 3 meV per atom below the crystal, which counts as a tie, and has nearly the same volume.", "No moments survive from a start with parallel spins.", "The band gap is direct, at Γ."], "on_the_method": {"known_error": "On compounds with a large volume per atom in our tests, it missed measured formation enthalpies by 0.06 eV per atom and volumes by 1.7% on average. Its competing phases and elements may have used any of our builds. Put on one zero, their energies agreed within 0.13 meV per atom in nine of ten, but about one magnetic run in fifty ended in another state."}}, "run_times": {"relaxation_and_ground_state": ["The learned potential PET-MAD, first guess at the structure, which DFT may not use (4 atoms): 10 s on 4 vCPUs (AMD EPYC).", "r²SCAN+rVV10 single point, 2 runs (4 atoms): 5 s (96 k-points, spin-polarised) and 7 s (392 k-points) on 4 vCPUs (Intel Xeon).", "r²SCAN+rVV10 relaxation (4 atoms, 96 k-points, 5 steps): 10 s on 4 vCPUs (Intel Xeon).", "r²SCAN+rVV10 single point with band energies, 2 runs (4 atoms, 96 k-points): 4 s (bands at 3 k-points) and 6 s (bands at 78 k-points) on 4 vCPUs (Intel Xeon).", "Together these used 2.8 vCPU-minutes."]}}